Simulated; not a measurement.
{"formula": "LaMgCo", "space_group": "P-62m", "property": "magnetic ground state among collinear orders", "method": {"name": "r²SCAN", "program": "dft", "known_error": "On metals of V to Ni other than oxides and halides in our tests, it told rightly whether a magnet has a net moment or is an antiferromagnet in 82 of 96, made strong magnets' net moments 14% too large on average, and gave moments to 13 of 22 that have no magnetic order. Its competing phases and elements may have used any of our builds. Put on one zero, their energies agreed within 0.13 meV per atom in nine of ten, but about one magnetic run in fifty ended in another state."}, "notes": ["The moments are spins alone, and a site's is that within a sphere whose radius is about 0.4 of its atom's shortest bond.", "A label such as Co1 counts that element's sites, in the structure's order.", "r²SCAN puts the magnetic metals Cr, Fe and Co too low in energy beside many of their compounds, so one that has been made can seem unstable, most of all where that element is among its competing phases.", "Plain r²SCAN's moments in the antiferromagnetic metals that we tested were about right where the measured ones are large, but 1 to 2 μB too high where those are about 2 μB or less. Plain r²SCAN also gives moments, small or large, to many metals that have no magnetic order."], "caution": "Some of these results are doubtful; see the notes after them.", "structure": {"cell": {"a": 7.745, "c": 4.04}, "sites": [["La", "3f", 0.4189, 0, 0], ["Mg", "3g", 0.7664, 0, 0.5], ["Co", "1a", 0, 0, 0], ["Co", "2d", "1/3", "2/3", 0.5]], "relaxed_in": "r²SCAN", "starting_structure": "a calculated one from the Alexandria database"}, "values": {"magnetic_order": "antiferromagnetic", "kind_of_order_is_decided_in_this_method": true, "net_moment_μB_per_formula_unit": 0.0, "site_moments_μB": {"La": [0.09, -0.09, 0.05, -0.05], "Co1": [1.65, -1.65], "Co2": [1.59, -1.59]}, "list_of_orders_from_another_structure_or_filling": [{"order": "the ground state's order (spins opposed in none of the Co1–Co1 pairs at 3.94 Å, 2/3 of the Co2–Co2 pairs at 4.44 Å and 2/3 of the Co1–Co2 pairs at 4.86 Å)", "energy_meV_per_magnetic_atom": -64}, {"order": "spins opposed in none of the Co1–Co1 pairs at 3.94 Å, 2/3 of the Co2–Co2 pairs at 4.44 Å and 1/3 of the Co1–Co2 pairs at 4.86 Å", "energy_meV_per_magnetic_atom": -56}, {"order": "spins opposed in none of the Co1–Co1 pairs at 3.94 Å, all of the Co2–Co2 pairs at 4.44 Å and half of the Co1–Co2 pairs at 4.86 Å", "energy_meV_per_magnetic_atom": -40}, {"order": "parallel spins (1.2 μB on Co)", "energy_meV_per_magnetic_atom": 0}, {"order": "spins opposed in all of the Co1–Co1 pairs at 3.94 Å, 1/3 of the Co2–Co2 pairs at 4.44 Å and half of the Co1–Co2 pairs at 4.86 Å", "energy_meV_per_magnetic_atom": 31}]}, "ground_state": {"method": "r²SCAN", "program": "dft", "energy_above_hull_meV_per_atom": 164}, "notes_on_the_results": {"notes": ["By their coarse meshes of k-points, the list's energies can be several meV off.", "The runs in the list of orders had another structure, spin state or filling of the orbitals than the ground state, so their energies don't measure the coupling of its spins.", "Another structure of this formula, one from Alexandria in space group Cmcm, lies 87 meV per atom below the crystal.", "Spins are parallel out to 4.04 Å, and opposed in 2/3 of the Co2–Co2 pairs at 4.47 Å and in 2/3 of the Co1–Co2 pairs at 4.91 Å. The spins form alternating (110) layers, 3.9 Å apart.", "This is the lowest state found from ten collinear starts. The list's distances and energies, per Co, are from rougher runs with fewer k-points, on the structure to which parallel spins first relaxed. With the two compared states relaxed and with the full k-points, this state lies 34 meV per Co below parallel spins. The list leaves out further states, from −32 up.", "Parallel spins gain 51 meV per Co by a distortion that changes the crystal's symmetry, to which an opposed order led, and the comparison allows for that.", "In its magnetic order, a distortion strains the crystal by up to 1.9% and shifts atoms by up to 0.05 Å, which is averaged out in the structure that is given."]}}